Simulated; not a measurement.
{"formula": "Zn2Ga2Bi", "space_group": "I4/mmm", "property": "Bader charges", "method": {"name": "r²SCAN, with Bader's analysis of the density", "program": "our DFT code", "known_error": "In our tests on over 100 crystals, our DFT code's and VASP's mean charges of an element differed by 0.01 e in the median, and by about 0.3 e at most, in perchlorates, where our DFT code's match a calculation with all the electrons."}, "notes": ["A Bader charge is not an oxidation state: in a salt it's usually smaller, and in an alloy it also counts how the atoms share the space.", "Our own script averages the atoms' charges, and gives any maximum of the density on a bond between two like atoms of a non-metal or metalloid to those atoms.", "Electrons between the atoms, as in an electride, count as an atom's unless the density has a maximum there.", "The values leave out spin–orbit coupling."], "values": {"mean_charges_e": {"Zn": -0.07, "Ga": 0.01, "Bi": 0.11}, "mean_basin_volumes_Å3": {"Zn": 16.3, "Ga": 18.2, "Bi": 28.5}}, "structure": {"cell": {"a": 4.066, "c": 11.801}, "sites": [["Zn", "4e", 0, 0, 0.3946], ["Ga", "4d", 0, 0.5, 0.25], ["Bi", "2a", 0, 0, 0]], "relaxed_in": "r²SCAN", "starting_structure": "a calculated one from the Alexandria database"}, "ground_state": {"method": "r²SCAN", "program": "our DFT code", "energy_above_hull_meV_per_atom": 137, "magnetic_order": "none"}, "run_times": {"this_property": ["Our DFT code, r²SCAN single point with Bader charges (5 atoms, 864 k-points): 8 s on 4 vCPUs (AMD EPYC)."]}}